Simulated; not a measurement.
{"formula": "Zr6FeGa2", "space_group": "P-62m", "property": "Bader charges", "method": {"name": "r²SCAN, with Bader's analysis of the density", "program": "our DFT code", "known_error": "In our tests on over 100 crystals, our DFT code's and VASP's mean charges of an element differed by 0.01 e in the median, and by about 0.3 e at most, in perchlorates, where our DFT code's match a calculation with all the electrons."}, "notes": ["Sites are numbered by element in the order of the structure's list, and are given only where an element's atoms differ by 0.05 e or more.", "A Bader charge is not an oxidation state: in a salt it's usually smaller, and in an alloy it also counts how the atoms share the space.", "Our own script averages the atoms' charges, and gives any maximum of the density on a bond between two like atoms of a non-metal or metalloid to those atoms.", "Electrons between the atoms, as in an electride, count as an atom's unless the density has a maximum there.", "The remaining notes are on the crystal's structure and ground state.", "r²SCAN puts the magnetic metals Cr, Fe and Co too low in energy beside many of their compounds, so one that has been made can seem unstable, most of all where that element is among its competing phases.", "r²SCAN can give a metal moments that are too large, or that the real one lacks, and can choose the wrong order."], "structure": {"cell": {"a": 7.834, "c": 3.368}, "sites": [["Zr", "3f", 0.4024, 0, 0], ["Zr", "3g", 0.75, 0, 0.5], ["Fe", "1a", 0, 0, 0], ["Ga", "2d", "1/3", "2/3", 0.5]], "relaxed_in": "r²SCAN", "starting_structure": "a calculated one from the Materials Project"}, "values": {"mean_charges_e": {"Zr": 0.89, "Fe": -2.02, "Ga": -1.68}, "charges_of_unlike_sites_e": {"Zr1": 0.92, "Zr2": 0.87}, "mean_basin_volumes_Å3": {"Zr": 18.1, "Fe": 21.2, "Ga": 24.7}}, "ground_state": {"method": "r²SCAN", "program": "our DFT code", "energy_above_hull_meV_per_atom": 40, "magnetic_order": "antiferromagnetic"}, "run_times": {"this_property": ["Our DFT code, r²SCAN single point with Bader charges (18 atoms, 360 k-points, spin-polarised): 3.2 min on 16 vCPUs (AMD EPYC)."]}}